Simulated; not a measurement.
{"formula": "Ti2Co4GaGe", "space_group": "R-3m", "property": "optical response and colour of a metal", "method": {"name": "r²SCAN", "program": "dft", "known_error": "In our tests on 21 metals, its reflectance near 633 nm missed the measured one by 4 percentage points in the median, but by 19 to 28 in copper, TiN and AuAl₂, and in an earlier test by 38 in VN."}, "notes": ["The spectrum is that of independent particles, without local fields or spin–orbit coupling. The free electrons' damping isn't calculated, but taken as 0.1 eV. The transitions between bands are smeared by 0.1 eV, and their lifetimes, which would smooth peaks and dips, are left out.", "A reflectance is a flat surface's at normal incidence, and the colour is that of its mirror reflection in daylight. They and ε are means over polarisations. The film is free-standing and has that mean ε, and the sunlight is AM1.5G. The sphere is far smaller than the wavelength, and a value for a range is a mean over photon energy.", "These are the figures of the magnetic order that is given, and can change much with that order. The plasma energy and colour can be far off if the moments are false.", "The lowest plasmon is taken as the first energy at which ε₁ rises through zero with an ε₂ under 2, or under 5 if that zero is sharp. The strongest peak of energy loss can lie far higher. Over 8 eV ε₁ often grazes zero, so the plasmon can be many eV wide, and another zero could have counted. Its energy hasn't been tested against measurement.", "The remaining notes are on the crystal's structure and ground state.", "r²SCAN puts the magnetic metals Cr, Fe and Co too low in energy beside many of their compounds, so one that has been made can seem unstable, most of all where that element is among its competing phases.", "r²SCAN can give a metal moments that are too large, or that the real one lacks, and can choose the wrong order."], "structure": {"cell": {"a": 4.1, "c": 20.082}, "sites": [["Ti", "6c", 0, 0, 0.2507], ["Co", "6c", 0, 0, 0.1258], ["Co", "6c", 0, 0, 0.3759], ["Ga", "3a", 0, 0, 0], ["Ge", "3b", 0, 0, 0.5]], "relaxed_in": "r²SCAN", "starting_structure": "a guess, made by putting other elements into another crystal's structure, and relaxing or resizing it with learned potentials"}, "values": {"unscreened_plasma_energy_of_free_electrons_eV": 2.74, "polarisation_of_plasmon_and_onset": "none, as they are those of the mean ε", "lowest_plasmon_eV": 17.13, "interband_onset_eV": null, "reflectance_percent": {"450 nm": 60, "550 nm": 56, "633 nm": 49, "650 nm": 48}, "permittivity_at_633_nm": {"ε1": 28, "ε2": 13}, "interband_ε2": {"0.5 eV": 19, "0.75 eV": 14, "1 eV": 13, "1.25 eV": 14, "1.5 eV": 9.7, "2 eV": 15, "3 eV": 32, "5 eV": 9.7}, "colour_CIELAB": {"L*": 79, "a*": -1, "b*": -4, "C*": 5}, "sunlight_absorbed_by_an_opaque_piece_percent": 50, "daylight_through_a_10_nm_film_percent": 14, "width_of_hyperbolic_range_eV": 0.0, "absorption_of_a_small_sphere_in_water_um2_per_um3": {"400 to 700 nm": 5.6, "700 to 1350 nm": 3.1}, "mean_interband_ε2_from_800_to_2500_nm": 14}, "ground_state": {"method": "r²SCAN", "program": "dft", "energy_above_hull_meV_per_atom": 4, "magnetic_order": "ferromagnetic"}, "notes_on_the_results": {"notes": ["The mean ε₁ first rises through zero at 0.60 eV, but with an ε₂ of 19 that is too damped to count as a plasmon. The lowest zero that is sharp, or has little loss, is the plasmon at 17.13 eV.", "Up to 8 eV, the mean ε₂ of the transitions between bands has a local peak of 38 at 2.8 eV. It is already over 1 at 0.3 eV, the lowest energy that is looked at, so no onset is given. A clear window, in which it stays under 1 just above the plasmon, is looked for only where the plasmon lies under 5 eV.", "Between 0.5 and 5 eV, a small sphere of it in water absorbs with its most prominent peak at 1.36 eV, where its cross-section for each volume is 3.8 μm² per μm³ and ε is 14 + 13i. By 5 eV that cross-section has risen further, to 55. The sphere's plasmon needs ε₁ near −3.5 and a small ε₂."]}, "run_times": {"this_property": ["r²SCAN single point with independent-particle optics (8 atoms, 864 k-points, 124 bands, k·p interpolation between the k-points, spin-polarised): 2.4 min on 4 vCPUs (AMD EPYC)."]}}